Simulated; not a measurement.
{"formula": "ScIrSn2", "space_group": "Cmcm", "property": "optical response and colour of a metal", "method": {"name": "r²SCAN", "program": "dft", "known_error": "In our tests on 21 metals, its reflectance near 633 nm missed the measured one by 4 percentage points in the median, but by 19 to 28 in copper, TiN and AuAl₂, and in an earlier test by 38 in VN."}, "notes": ["The spectrum is that of independent particles, without local fields or spin–orbit coupling. The free electrons' damping isn't calculated, but taken as 0.1 eV. The transitions between bands are smeared by 0.1 eV, and their lifetimes, which would smooth peaks and dips, are left out.", "A reflectance is a flat surface's at normal incidence, and the colour is that of its mirror reflection in daylight. They and ε are means over polarisations. The film is free-standing and has that mean ε, and the sunlight is AM1.5G. The sphere is far smaller than the wavelength, and a value for a range is a mean over photon energy.", "The lowest plasmon is taken as the first energy at which ε₁ rises through zero with an ε₂ under 2, or under 5 if that zero is sharp. The strongest peak of energy loss can lie far higher. Over 8 eV ε₁ often grazes zero, so the plasmon can be many eV wide, and another zero could have counted. Its energy hasn't been tested against measurement.", "The remaining notes are on the crystal's structure and ground state.", "r²SCAN puts grey tin, the reference for Sn, about 0.1 eV per atom too far below white tin, the metal (against the real difference in Mehl et al., arXiv:2010.07168). So a metal's formation energy can be about 0.1 eV too high for each Sn atom, as our fit to measured intermetallics also finds, with a wide scatter. That changes its energy above the hull only where elemental Sn is a competing phase."], "structure": {"cell": {"a": 4.183, "b": 10.216, "c": 7.643}, "sites": [["Sc", "4c", 0, 0.0712, 0.25], ["Ir", "4c", 0, 0.785, 0.25], ["Sn", "8f", 0, 0.3632, 0.0445]], "relaxed_in": "r²SCAN", "starting_structure": "a guess, made by putting other elements into a known structure and scaling its cell"}, "values": {"unscreened_plasma_energy_of_free_electrons_eV": 2.84, "least_unscreened_plasma_energy_over_polarisations_eV": 2.53, "polarisation_of_plasmon_and_onset": "along b", "lowest_plasmon_eV": 15.6, "interband_onset_eV": null, "reflectance_percent": {"450 nm": 49, "550 nm": 53, "633 nm": 56, "650 nm": 57}, "permittivity_at_633_nm": {"ε1": 1.2, "ε2": 25}, "interband_ε2": {"0.5 eV": 23, "0.75 eV": 23, "1 eV": 29, "1.25 eV": 32, "1.5 eV": 33, "2 eV": 24, "3 eV": 17, "5 eV": 11}, "colour_CIELAB": {"L*": 78, "a*": 2, "b*": 4, "C*": 4}, "sunlight_absorbed_by_an_opaque_piece_percent": 45, "daylight_through_a_10_nm_film_percent": 22, "width_of_hyperbolic_range_eV": 0.0, "absorption_of_a_small_sphere_in_water_um2_per_um3": {"400 to 700 nm": 13, "700 to 1350 nm": 3.7}, "mean_interband_ε2_from_800_to_2500_nm": 28}, "ground_state": {"method": "r²SCAN", "program": "dft", "energy_above_hull_meV_per_atom": 84, "magnetic_order": "none"}, "notes_on_the_results": {"notes": ["The free electrons' plasma energy is 2.84 eV (3.0 along a, 3.0 along b and 2.5 along c). The plasmon is given for light polarised along b, where the crystal conducts best. That polarisation's ε₁ first rises through zero at 0.52 eV, but with an ε₂ of 27 that is too damped to count as a plasmon. The lowest zero that is sharp, or has little loss, is the plasmon at 15.60 eV.", "Up to 8 eV, the mean ε₂ of the transitions between bands has a local peak of 33 at 1.4 eV. For light polarised along b, the ε₂ of the transitions between bands is already over 1 at 0.3 eV, the lowest energy that is looked at, so no onset is given. A clear window, in which it stays under 1 just above the plasmon, is looked for only where the plasmon lies under 5 eV.", "At 633 nm, by axis, ε is 1.2 + 18i along a, −0.48 + 23i along b and 2.8 + 34i along c. Depending on the polarisation, it reflects 51% along a, 57% along b and 61% along c, a contrast of 10 points.", "The absorption of a small sphere of it in water has no strong, clear peak between 0.5 and 5 eV, but rises to 44 μm² per μm³ by 5 eV. The sphere's plasmon needs ε₁ near −3.5 and a small ε₂.", "From 1.91 eV to 4.81 eV, ε₁ is negative for one polarisation and positive for another, and that is the widest of several such stretches. But to count as hyperbolic it has to be larger in size than ε₂ in both, and no such range is 0.05 eV wide. Within that stretch it comes nearest at 3.52 eV, where ε is 3.5 + 12i along a, 1.2 + 11i along b and −4.6 + 16i along c."]}, "run_times": {"this_property": ["r²SCAN single point with independent-particle optics (8 atoms, 432 k-points, 216-point k-mesh for the optics, 126 bands, k·p interpolation between the k-points): 1.9 min on 4 vCPUs (AMD EPYC)."]}}